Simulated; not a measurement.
{"formula": "HfS2", "space_group": "P-3m1", "property": "doping limits", "method": {"name": "r²SCAN+rVV10 supercells of the charged native defects, at one k-point, corrected for their size, and set against HSE06's band edges", "program": "VASP 6.6.1, with our DFT code for the band edges and the permittivity, and pydefect 0.10.1 for the correction", "known_error": "Where two crystals' limits differed by 0.75 eV or more, the one with the lower value had reached the higher measured carrier density in 26 of 26 p-type pairs, mostly against three oxides, and 36 of 47 n-type ones, and in wide gaps the limits can be too hopeful by 0.7 eV or more."}, "notes": ["The limits are from vacancies of Hf and S; interstitial Hf and S; the antisites S on Hf and Hf on S. Net charges are in brackets, with any spin. With its electrons paired, each is taken at its usual charges, or, if it has none, at growing charges of both signs, up to one that is too great for it, and beyond 4 only as far as its ions' full charges lead. Unpaired electrons are tried where one of those states has a level for them. A listed state needn't be the defect's stable one anywhere in the gap, and at a high charge may include carriers that the host traps beside it. The supercell has 54 atoms, and its images lie 10.9 Å apart. There, at one mean-value k-point, away from Γ, VASP relaxed 42 defect structures with PBEsol, and then, with r²SCAN+rVV10, each defect's best at each charge that it held. A relaxation stops, often at its first step in the second functional, once it is predicted to gain under 4 meV more in the first or 8 meV in the second, and that gain is counted. One that runs out of steps may have up to 50 meV left. The size correction (after Kumagai and Oba) uses a static permittivity of 5 to 36 by axis.", "A limit is the Fermi level at which the first of these native defects costs nothing, and says nothing of whether a dopant dissolves or is shallow.", "The remaining notes are on the crystal's structure and ground state.", "A crystal with this formula and space group has been made, but this one began from another, predicted structure, and needn't have the same arrangement of atoms.", "The gap in r²SCAN+rVV10 is typically 20 to 30% too narrow, by our tests."], "caution": "Some of these results are doubtful; see the notes after them.", "structure": {"cell": {"a": 3.63, "c": 5.88}, "sites": [["Hf", "1a", 0, 0, 0], ["S", "2d", "1/3", "2/3", 0.2446]], "relaxed_in": "r²SCAN+rVV10", "starting_structure": "a guess, made by putting other elements into another crystal's structure, and relaxing or resizing it with learned potentials"}, "values": {"host_band_gap_eV": 1.86, "p_type_limit_above_valence_band_eV": null, "n_type_limit_below_conduction_band_eV": -1.11, "growth_for_these_limits": "the best for each doping"}, "ground_state": {"method": "r²SCAN+rVV10", "program": "our DFT code", "energy_above_hull_meV_per_atom": 0, "magnetic_order": "none"}, "notes_on_the_results": {"notes": ["Aligned by the mean electrostatic potential, HSE06's valence-band top lies 0.30 eV below r²SCAN+rVV10's, and its conduction-band bottom 0.20 eV above r²SCAN+rVV10's, whose gap is 1.35 eV with the supercell's settings. These values leave out spin–orbit coupling, which hardly changes the ground state's gap. The chemical potentials are bounded by the crystal's competing phases, calculated in our DFT code with r²SCAN+rVV10 at 0 K. Any lower form of its own formula is ignored.", "p-type limit: not settled, since the whole cell rearranged around one form of Hf on S (6+), which might pin first. The structures that did settle put it at 0.67 eV or more, counted from the valence-band top into the gap. With the Fermi level at that value, interstitial Hf (4+) costs nothing. This is with chemical potentials, counted from the elements at 0 K, of −5.11 eV for Hf and −0.15 eV for S, in equilibrium with solid HfS₃ from the Materials Project.", "In that growth, with the Fermi level at the valence-band top, the formation energies, in the order in which the donors would pin it, are −2.69 eV for interstitial Hf (4+), −0.96 eV for interstitial Hf (3+, spin 1/2), 0.06 eV for Hf on S (6+), 0.71 eV for Hf on S (5+, spin 1/2), 1.92 eV for Hf on S (4+), 1.21 eV for the S vacancy (2+) and 2.69 eV for the S vacancy (+, spin 1/2). Interstitial Hf (4+) has 6 S at 2.53 Å.", "n-type limit: −1.11 eV, counted from the conduction-band bottom into the gap, and so inside the band. Only with the Fermi level there would the Hf vacancy (4−) cost nothing. This is in the growth that favours n-type doping most, with chemical potentials, counted from the elements at 0 K, of −1.69 eV for Hf and −1.87 eV for S, in equilibrium with solid Hf₅S₈ (structure by analogy). The limit depends on how stable solid Hf₅S₈ really is, for which only a predicted structure was used.", "In that growth, with the Fermi level at the conduction-band bottom, the formation energies, in the order in which the acceptors would pin it, are 4.44 eV for the Hf vacancy (4−), 3.17 eV for interstitial S (2−), 5.08 eV for the Hf vacancy (3−, spin 1/2), 4.46 eV for Hf on S (2−, spin 1), 5.80 eV for the Hf vacancy (2−, spin 1), 6.90 eV for S on Hf (2−), 3.92 eV for interstitial S (−, spin 1/2), 6.92 eV for the Hf vacancy (−, spin 3/2) and 7.15 eV for S on Hf (−, spin 1/2). Around the Hf vacancy (4−), its 6 nearest S (at first 2.54 Å away) move about 0.1 Å outwards.", "S on Hf (2+) and S on Hf (+) are left out, since each doesn't hold that charge here, and takes electrons from the valence band or from distant atoms. Hf on S (2+), the S vacancy (2−), the S vacancy (−), S on Hf (4−), S on Hf (3−) and Hf on S (−) are left out, since each doesn't hold that charge here, and gives electrons to the conduction band or to distant atoms. Whether a defect holds a charge was tested only in PBEsol or r²SCAN, so a state that is left out might be held with the Fermi level between r²SCAN's band edge and HSE06's. The n-type limit lies beyond r²SCAN's own band edge, so such a state could pin the Fermi level sooner. A hole or an electron in a wide orbital that is made of a band's own states is taken to move with that band's edge from r²SCAN to HSE06. The formation energies above include that change, which is 0.20 eV for the S vacancy (+, spin 1/2), 0.20 eV for interstitial Hf (3+, spin 1/2) and 1.00 eV for Hf on S (2−, spin 1). Far inside a band, a charge state that wasn't calculated can form first. So may one that the defect doesn't hold at the band's edge. Such a limit can therefore be too hopeful, by up to about 1 eV.", "The remaining notes are on the crystal's structure and ground state.", "The crystal's relaxation began in space group P-3m1 with 9 atoms in the primitive cell, and ended within 0.03 Å of a smaller cell in that group.", "Only estimates put some other structures of this formula higher, so one may still be lower. They rest on stored DFT results in our DFT code's r²SCAN, shifted by a fit to the scale of our DFT code's r²SCAN+rVV10. Only the shift depends on structures that a learned potential relaxed."]}, "run_times": {"this_property": ["Our DFT code, r²SCAN single point, 2 runs (3 atoms): 4 s (196 k-points) and 5 s (700 k-points) on 4 vCPUs (AMD EPYC).", "Our DFT code, r²SCAN single point with band energies, 3 runs (3 atoms): from 6 s (196 k-points, bands at 119 k-points) to 6 s (320 k-points, bands at 4 k-points) on 4 vCPUs (AMD EPYC), summing to 18 s.", "Our DFT code, HSE06 single point with band energies (3 atoms, 288 k-points, bands at 4 k-points): 49 s on 16 vCPUs (Intel Xeon).", "Our DFT code, r²SCAN DFPT Γ-point phonons, permittivity and Born charges with their ground state (3 atoms, 288 k-points, further k-points of its own for the field's response): 27 s on 4 vCPUs (AMD EPYC).", "pydefect, finite-size charge corrections, 60 runs: 2 to 4 s each on 4 vCPUs, summing to 2.7 min.", "Its runs, timed or not, include those on the perfect crystal, and any on an element, but not those behind its hull of competing phases."]}}